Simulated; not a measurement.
{"material": "amorphous SiO₂/largely crystalline HfO₂ with an oxide layer of 50% Ge and 50% Sr", "family": "dipole layers between amorphous silica and largely crystalline hafnia", "design": {"dopant": "Ge", "codopant": "Sr", "share": 50}, "added_cations_1e14_per_cm2": {"Ge": 3.63, "Sr": 3.63}, "method": "Learned potentials made this structure. NEP89 quenched the two films, and PET-MAD relaxed them, and then, with every mass set to 25 u, melted the middle of the stack at 5000 K, held it at 3200 K for 4.5 ps, cooled it to 1400 K in 9 ps and then to 100 K, and relaxed it. r²SCAN in our DFT code at 500 eV (PAW, Γ point, dipole correction) then relaxed it for up to 12 steps, towards 0.12 eV/Å. Atoms tagged 0 stayed where the potentials put them, and those tagged 2 moved as one body. The undoped stacks' and crystalline oxides' values were calculated beforehand in our DFT code, with the same PAW files. A threshold shift is the vacuum step of a blank, which is the same stack with a layer of HfO₂, less this stack's.", "check_against_measurements": {"summary": "This method missed its check against measured shifts twice. At first, against the stack with no layer, only three of La, Al, Y, Mg and Sc had the right sign, where four were asked. The blank was brought in after that, and Ti, Ta, Sr and three lanthanides were tried, the last with Y standing in for them in the melt. Differences between layers were then 0.32 V off (root mean square), where 0.25 was allowed and predicting no change gives 0.44. Against the blank, ten of the 11 shifts were too negative, and two of the three measured as positive weren't reproduced. The most negative shift was about twice the largest reported for it, and for the four new elements with negative measured shifts, differences were no better than predicting none. So the check supports a large change's direction, and not its size. Most measured doses are unknown, and two values are inferred from abstracts. The other elements, and the gap, thickness and energy, are unchecked.", "properties": {"threshold shift": {"bar": "missed, with differences between layers 0.32 V off, where 0.25 was allowed and predicting no change gives 0.44, and two of three measured positive shifts not reproduced", "least_change_taken_as_resolved": "0.75 V"}}}, "limits": "There is no silicon channel, gate metal or fixed charge, and the layer was put at the interface by hand. The potentials have no explicit long-range electrostatics. PET-MAD's energies favour large dipoles more than r²SCAN's do, so it probably exaggerates differences between layers. The slab's free faces can set its gap. The melt's height is fixed by an assumed volume for each oxide, which the added thickness mostly repeats.", "zero_of_the_shifts": "The blank only adds HfO₂ to HfO₂, which should shift nothing, yet its vacuum step lies 0.26 ± 0.05 V from that of the stack with no layer, for an unknown cause. So the zero of these shifts is unsure by about that much, and those from the blank were mostly more negative than the measured ones.", "cells": 128, "threshold_shift_V": {"mean": -0.64, "standard_error": 0.074}, "added_thickness_angstrom": {"mean": 2.576, "standard_error": 0.024}, "slab_gap_r2SCAN_plus_HSE06_opening_eV": {"mean": 4.756, "standard_error": 0.052}, "energy_per_cation_from_crystalline_oxide_eV": {"mean": -0.61, "standard_error": 0.031}, "single_cells_shifts_V": [0.08, -0.55, 0.38, -1.45, -0.99, -1.62, -1.83, -0.15, -0.05, -0.94, -0.11, -0.44, -0.77, -1.4, -0.76, 0.04, -1.07, -1.28, 0.51, 0.02, -2.03, -0.17, 0.38, -0.58, -0.92, 0.12, -0.85, -2.66, -1.75, -1.34, -0.67, -0.6, -0.05, 0.72, 0.59, -0.84, -1.82, -1.06, 0.95, 0.18, 1.47, -0.51, -0.02, -1.31, -0.74, -0.93, -0.77, -0.5, 0.06, -0.38, -0.78, -1.49, -1.56, 0.07, -1.49, -0.48, -1.09, -0.56, 0.67, -0.93, -0.56, -0.82, 0.83, -1.2, -1.67, 0.23, -0.99, -0.72, -0.92, -0.63, -1.0, 0.73, 0.04, -1.32, -0.99, -0.63, -0.83, -2.08, -1.14, -3.35, -0.7, -1.55, -1.01, -0.07, -0.31, -0.2, -1.49, -1.01, 0.28, -2.66, -1.29, -1.39, 0.42, -1.48, -0.44, 0.3, -1.17, -2.23, -1.0, -1.18, -0.29, -1.11, 0.5, -0.39, -0.73, -0.36, -0.34, 0.2, 0.12, -2.02, -1.07, -1.29, 0.09, -0.61, 0.79, -0.25, 0.18, -1.02, 0.3, 0.7, -0.38, -0.15, 1.37, -0.73, -1.99, -0.75, -0.3, -1.13], "report": "Means over 128 cells, each ± its standard error. Learned potentials melted, quenched and relaxed them, and r²SCAN relaxed their middles further.\nThreshold shift from the blank: −0.64 ± 0.07 V. Single cells scatter by 0.83 V, with quartiles of −1.13, −0.71 and −0.04 V.\nThat is a dipole of −0.23 ± 0.03 D for each added cation, counted positive where the hafnia's side is positive.\nFrom the stack with no layer, the shift would be −0.38 ± 0.08 V. The check against measurements didn't settle which zero is better.\nFormal ionic charges on the same atoms, with no electronic screening, would give −1.18 ± 0.28 V from the blank.\nIn 4 of the cells, HSE06 at fixed atoms moves the shift by −0.01 ± 0.02 V. That isn't included.\nNo measured shift was compared for Ge.\nMeasured with Sr alone, in other stacks: the most negative of five caps of unknown dose (Kirsch et al., Applied Physics Letters, 2008), whose shifts were 0.25 to 0.6 V in size (Sivasubramani et al., VLSI Symposium 2007).\nGe: effective coordination number 4.1, with Ge–O bonds of 1.77 Å. Of its oxygens, 30% also bind Si and 55% Hf. Its depths have a standard deviation of 1.8 Å.\nSr: effective coordination number 5.2, with Sr–O bonds of 2.54 Å. Of its oxygens, 44% also bind Si and 54% Hf. Its depths have a standard deviation of 1.9 Å.\nAgainst the stack with no layer, Si–O–Si bridges change by −0.7 ± 0.2 a cell, and oxygens on just one Si by +1.6 ± 0.3. Against the blank, whose HfO₂ itself opens about two bridges, they change by +1.3 ± 0.2 and −2.5 ± 0.4.\nThickness added to the stack with no layer: +2.58 ± 0.02 Å. The melt was held 2.55 Å taller, by an assumed 35.2 Å³ for each added cation with its oxygen, so this thickness mostly repeats an input.\nGap of the whole slab: 4.76 ± 0.05 eV, against 5.09 in the blank. It is r²SCAN's mean of 3.66 eV, plus the 1.10 eV that HSE06 adds in 4 of the cells.\nIn r²SCAN the highest filled state lies 95% on O, with 24% in the two unmelted outer layers. In r²SCAN the lowest empty state lies 56% on O, 22% on Hf, 12% on Ge, 7% on Si, with 31% in the two unmelted outer layers. A state's shares are as our DFT code divides it among the atoms, and another division would give other shares.\nEnergy to take in a cation from GeO₂ (space group 136, relaxed in r²SCAN in VASP) and SrO (space group 225, relaxed in r²SCAN in VASP): −0.61 ± 0.03 eV. It includes what the fast quench leaves in the glass.\nr²SCAN's root mean square force on the melted atoms was 0.22 eV/Å before it relaxed them. The largest force left in a cell has a median of 0.10 eV/Å, and is at most 2.08.", "run_times": ["melt and quench of 2 cells with the learned potential PET-MAD, 64 runs (164 atoms): 3,518 to 6,139 s each on 4 vCPUs (AMD EPYC).", "r²SCAN relaxation in our DFT code, 128 runs (164 atoms): 112 to 991 s each on 16 vCPUs (AMD EPYC, Intel Xeon).", "HSE06 single point in our DFT code, 4 runs (164 atoms): 433 to 729 s each on 16 vCPUs (AMD EPYC, Intel Xeon)."]}